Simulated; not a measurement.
{"title": "On bare wurtzite ZnO(10-10), NbF₅ hands one F to one Zn atom, while the rest of it bonds to an O atom", "sort": "barrier of a ligand's transfer to an oxide", "process": "A model of a step in thermal atomic layer etching. Materials and reagents are varied systematically, so this pair needn't be a known or workable etch.", "equation": "O* + NbF₅ → O–NbF₄* + F*", "notation": "A star marks what is bound to the surface. Each gas is the one written molecule, though some would condense or form dimers, as those of Al and Ga do strongly.", "surface": "bare wurtzite ZnO(10-10). The reacting atom is one of the top Zn atoms, chosen for its low coordination. It starts with 3 O as neighbours. Only paths that hand the ligand to that atom were searched.", "series": [{"series": "On oxides, NbF₅ hands one F to a metal atom, while the rest of it bonds to an O atom", "what_changes": "the surface", "here": "bare wurtzite ZnO(10-10)"}, {"series": "On bare wurtzite ZnO(10-10), a reagent hands one F to one Zn atom, while the rest of it bonds to an O atom", "what_changes": "the reagent", "here": "NbF₅"}, {"series": "On bare wurtzite ZnO(10-10), MF₅ hands one F to one Zn atom, while the rest of it bonds to an O atom", "what_changes": "the central atom M", "here": "Nb"}], "method": {"slab": "The slab was cut from the bulk crystal, with 4 bilayers, of which the lowest 2 are held. Its back is bare and relaxed. For this record DFT relaxed all but the 64 held atoms of the slab's 128 (Zn₆₄O₆₄), in a periodic cell of 12.23 by 12.23 Å at 116° (1.34 nm²) that is 25 Å high.", "dft": "Plane-wave PAW DFT, with a cutoff of 570 eV (around which the plane waves fade out), the Γ point alone, Gaussian smearing of 0.02 eV and a dipole correction. Each gas is one molecule in a box, at the same cutoff. Structures were converged on r²SCAN+rVV10's own forces, to 0.03 eV/Å unless a doubt says otherwise, by our optimiser, in which a learned potential only chooses the next point. Each energy is then a single point with a search for lower electronic states, magnetic ones included. The values in HSE06-D3(BJ), rev-vdW-DF2, RPBE and ωB97M-V are such single points on r²SCAN+rVV10's structures, and not those methods' own minima or saddles. RPBE has no dispersion term, so can put a state that dispersion binds, as it does a large adsorbed molecule, far too high.", "search": "Paths were searched with the potential PET-MAD (PET-MAD-S 1.6, learned from r²SCAN without spin), with D3(BJ) added. From 40 choices of reacting atoms it relaxed 219 poses with the bonds half made, tried to climb from 32 of them to saddles, and drove the bonds from 20 other starts, and found 28 paths, repeats included. The choices were of these sorts: Nb goes to a bridging O of the same Zn atom; Nb goes to a bridging O that isn't bonded to that Zn atom. 3 of the lowest paths were then tried in DFT. The record gives one that runs downhill from the gas if there is one, and otherwise the lowest, preferring those without side reactions. Each saddle has a negative curvature in DFT, and was followed down on both sides. A lower path, or another reaction altogether, may exist. Any barrier between the gas and the path's start wasn't searched for in DFT.", "zero_point_terms": "They are harmonic, from the vibrations of 12 atoms at and around the reacting bonds, with all the others held.", "warnings": "The optimiser's points go through the program's interface for dynamics, which can warn of a trajectory's energy whenever the search jumps to an unrelated structure. A real change of electronic state at a given structure shows against its single point, and is then listed as a doubt."}, "known_errors": ["This sort of step hasn't been checked against measurements on surfaces.", "A search with twice the effort and another seed led DFT to a highest saddle or a product over 0.1 eV lower in 8 of 28 repeated cases (by up to 1.19 eV), and to another sort of outcome in 3. On bare oxides alone, it found a lower one in 4 of 7. A finer k-mesh changed 14 cases' energies by 0.003 eV on average (0.4% of their mean size), and by at most 0.01.", "Molecules and crystals passed our check of the changes between like cases, against measured or tabulated enthalpies, which include the vibrations that these energies lack. r²SCAN+rVV10's mean errors, with their shares of the enthalpies' mean size, were 0.17 eV (5%) for 19 sublimations of halides, 0.10 eV (9%) for 13 gaseous dimers and adducts, 0.31 eV (33%) for 9 gas reactions that each exchange two to four F for Cl (half of it from InF₃ alone) and 0.33 eV (35%) for 4 reactions that form gaseous acetylacetonates. In the first two groups its values mostly lie above the enthalpies. On r²SCAN+rVV10's structures the four shares were 4, 8, 50 and 52% in HSE06-D3(BJ); 11, 10, 39 and 46% in rev-vdW-DF2; 43, 42, 41 and 53% in RPBE; 4, 5, 35 and 24% in ωB97M-V.", "Energies are electronic ones, extrapolated to no smearing, with no zero-point, thermal or entropy terms and no spin–orbit coupling. They hold for this slab and coverage, and the slab's size wasn't varied for this case.", "Products in which the halogen has also taken the site of one of the surface's O weren't sought, so the series leave out the few that turned up. "], "reacting_bonds": {"site_and_mechanism": "Nb goes to a bridging O of the same Zn atom", "bonds_to_form": ["F132–Zn115", "Nb129–O123"], "bonds_to_break": ["Nb129–F132"], "bonds_free_to_break_or_stay": ["O123–Zn115"]}, "outcome": "One saddle was found on the path.", "values": [{"quantity": "barrier", "definition": "The energy of the saddle less that of the adsorbed complex. The path itself starts 0.16 eV above the latter, and no barrier between those two was calculated.", "eV": {"r²SCAN+rVV10": 0.59, "HSE06-D3(BJ)": 0.55, "rev-vdW-DF2": 0.54, "RPBE": 0.43, "ωB97M-V": 0.6}, "agreement": "The slab's 4 methods with dispersion span 0.06 eV, or 10% of r²SCAN+rVV10's value.", "zero_point_term_to_add_eV": {"r²SCAN+rVV10": -0.02}}, {"quantity": "saddle's energy from the gas", "definition": "The energy of the saddle less that of the reactants apart. It's negative where the saddle lies below the gas's level.", "eV": {"r²SCAN+rVV10": -2.44, "HSE06-D3(BJ)": -2.3, "rev-vdW-DF2": -1.81, "RPBE": -0.65, "ωB97M-V": -2.46}, "agreement": "The slab's 4 methods with dispersion agree on the sign, and span 0.65 eV, or 27% of r²SCAN+rVV10's value. RPBE, without dispersion, has the same sign as r²SCAN+rVV10.", "zero_point_term_to_add_eV": {"r²SCAN+rVV10": 0.02}}, {"quantity": "reverse barrier", "definition": "The energy of the saddle less that of the path's end.", "eV": {"r²SCAN+rVV10": 0.25, "HSE06-D3(BJ)": 0.23, "rev-vdW-DF2": 0.25, "RPBE": 0.3, "ωB97M-V": 0.26}, "agreement": "The slab's 4 methods with dispersion span 0.03 eV, or 12% of r²SCAN+rVV10's value.", "zero_point_term_to_add_eV": {"r²SCAN+rVV10": 0.0}}, {"quantity": "adsorption energy", "definition": "The energy of the adsorbed complex less that of the reactants apart. It's negative where the gas binds. That state is a chemically bound adduct, with Nb129–O127 formed. Only places near the reacting sites were searched.", "eV": {"r²SCAN+rVV10": -3.02, "HSE06-D3(BJ)": -2.85, "rev-vdW-DF2": -2.35, "RPBE": -1.08, "ωB97M-V": -3.07}, "agreement": "The slab's 4 methods with dispersion agree on the sign, and span 0.72 eV, or 24% of r²SCAN+rVV10's value. RPBE, without dispersion, has the same sign as r²SCAN+rVV10.", "zero_point_term_to_add_eV": {"r²SCAN+rVV10": 0.04}}, {"quantity": "reaction energy", "definition": "The energy of the path's end less that of the reactants apart. It's negative where the step releases energy. The product is the minimum in which this path ends, and may not be the lowest.", "eV": {"r²SCAN+rVV10": -2.69, "HSE06-D3(BJ)": -2.53, "rev-vdW-DF2": -2.07, "RPBE": -0.95, "ωB97M-V": -2.72}, "agreement": "The slab's 4 methods with dispersion agree on the sign, and span 0.65 eV, or 24% of r²SCAN+rVV10's value. RPBE, without dispersion, has the same sign as r²SCAN+rVV10.", "zero_point_term_to_add_eV": {"r²SCAN+rVV10": 0.02}}], "rate_constants": {"about": "log₁₀ of rates in s⁻¹ over one saddle at one site, by harmonic transition-state theory. Each takes its method's energies, and r²SCAN+rVV10's quantum vibrations of the atoms that the zero-point terms cover, with those under 50 cm⁻¹ raised to that. The spread is that of the methods with dispersion. It isn't the whole error, since tunnelling, other paths, anharmonic motion and the other atoms' entropy are left out. None is given where a barrier is too low for the theory, or from a molecule that the method binds by under 3kT. They haven't been checked against measurements, and aren't rates of growth or etching.", "tables": [{"of": "From the adsorbed complex over the saddle. The molecule can desorb instead, so this doesn't rank gases by how readily they react.", "rates": [{"celsius": 150, "log10_per_second": {"r²SCAN+rVV10": 6.3, "HSE06-D3(BJ)": 6.7, "rev-vdW-DF2": 6.9, "RPBE": 8.2, "ωB97M-V": 6.1}, "spread_in_decades": 0.8}, {"celsius": 250, "log10_per_second": {"r²SCAN+rVV10": 7.6, "HSE06-D3(BJ)": 7.9, "rev-vdW-DF2": 8.1, "RPBE": 9.2, "ωB97M-V": 7.5}, "spread_in_decades": 0.6}, {"celsius": 350, "log10_per_second": {"r²SCAN+rVV10": 8.5, "HSE06-D3(BJ)": 8.8, "rev-vdW-DF2": 8.9, "RPBE": 9.8, "ωB97M-V": 8.4}, "spread_in_decades": 0.5}]}, {"of": "Backwards from the path's end over the saddle.", "rates": [{"celsius": 150, "log10_per_second": {"r²SCAN+rVV10": 9.6, "HSE06-D3(BJ)": 9.8, "rev-vdW-DF2": 9.5, "RPBE": 9.0, "ωB97M-V": 9.5}, "spread_in_decades": 0.3}, {"celsius": 250, "log10_per_second": {"r²SCAN+rVV10": 10.2, "HSE06-D3(BJ)": 10.3, "rev-vdW-DF2": 10.1, "RPBE": 9.7, "ωB97M-V": 10.1}, "spread_in_decades": 0.2}, {"celsius": 350, "log10_per_second": {"r²SCAN+rVV10": 10.5, "HSE06-D3(BJ)": 10.7, "rev-vdW-DF2": 10.5, "RPBE": 10.2, "ωB97M-V": 10.5}, "spread_in_decades": 0.2}]}]}, "notes": ["A separate search over sites and conformers found no product of this equation alone that lies more than 0.05 eV below this path's.", "The bond Nb129–O123 is already made at the path's start, so the reagent is chemically bound there, and any barrier to that bond's forming is unknown."], "states": {"about": "All of these are r²SCAN+rVV10's, unless a key names another method. An atom's number is its place in the cell, and a bonded neighbour is any atom within about 1.3 times the sum of the covalent radii, which at a saddle can be a mere contact. Energies count from the surface before the step, with any arriving gas far away. An imaginary wavenumber is from DFT's curvature along a direction that the optimiser's model gave, so its size is a lower limit. A slab's gap and edges are those of the whole thin slab at its k-points, surface states and underside included, so they aren't the material's own. Where a molecule has no bound empty level, its LUMO is a state of its box. The dipole is the whole cell's, and is positive where its positive end is on top.", "in_order": [{"state": "the surface before the step", "is": "a minimum", "lengths_Å": {"O123–Zn115": 1.84}, "bonded_neighbours_Å": {"Zn115": "O123 1.84, O107 1.91, O110 1.91", "O123": "Zn115 1.84, Zn99 1.91, Zn102 1.91"}, "bader_charges_e": {"Zn115": 1.25, "O123": -1.24}, "gap_eV": {"r²SCAN+rVV10": 1.26, "HSE06-D3(BJ)": 2.55}, "band_edges_from_the_vacuum_eV": {"r²SCAN+rVV10": {"highest_filled": -5.9, "lowest_empty": -4.64}, "HSE06-D3(BJ)": {"highest_filled": -6.71, "lowest_empty": -4.16}}, "dipole_e_Å": -0.02}, {"state": "the arriving gas", "is": "a molecule of NbF₅", "lengths_Å": {"Nb129–F132": 1.84}, "bonded_neighbours_Å": {"Nb129": "F133 1.84, F132 1.84, F134 1.84, F131 1.87, F130 1.87", "F132": "Nb129 1.84"}, "bader_charges_e": {"Nb129": 3.08, "F132": -0.6}, "homo_lumo_gap_eV": {"r²SCAN+rVV10": 6.54, "HSE06-D3(BJ)": 8.02}}, {"state": "the adsorbed complex", "is": "a minimum off the path, the lowest that was found with the gas whole, which may lie at another site", "energy_eV": -3.02, "lengths_Å": {"Nb129–F132": 2.01, "Nb129–O127": 2.09, "Nb129–O128": 2.09}, "bonded_neighbours_Å": {"O127": "Zn119 1.97, Zn103 2.01, Zn98 2.04, Nb129 2.09", "O128": "Zn120 1.97, Zn103 2.02, Zn104 2.05, Nb129 2.09", "Nb129": "F130 1.86, F131 1.86, F133 2.01, F132 2.01, F134 2.17, O127 2.09, O128 2.09", "F132": "Nb129 2.01, Zn115 2.04"}, "bader_charges_e": {"O127": -1.26, "O128": -1.26, "Nb129": 3.04, "F132": -0.71, "sum over the atoms from the gas": -0.35}, "gap_eV": {"r²SCAN+rVV10": 1.29, "HSE06-D3(BJ)": 2.58}, "dipole_e_Å": -0.54, "other_bonds_since_the_reactants": "Zn118–F133, Zn119–F134, Zn120–F134, O127–Nb129 and O128–Nb129 formed"}, {"state": "the path's start", "is": "a minimum", "energy_eV": -2.86, "lengths_Å": {"F132–Zn115": 2.0, "Nb129–O123": 2.02, "Nb129–F132": 2.07, "O123–Zn115": 2.04}, "other_bonds_since_the_reactants": "Zn113–F134, Zn114–F131, Zn118–F130 and O126–Nb129 formed"}, {"state": "the saddle", "is": "a saddle", "energy_eV": -2.44, "lengths_Å": {"F132–Zn115": 1.82, "Nb129–O123": 1.9, "Nb129–F132": 3.05, "O123–Zn115": 2.29}, "angles_deg": {"Nb129–F132–Zn115": 82, "O123–Zn115–F132": 79, "F132–Nb129–O123": 59, "Zn115–O123–Nb129": 105}, "imaginary_wavenumber_per_cm": 90, "bonded_neighbours_Å": {"Zn115": "F132 1.82, O110 1.93, O107 1.96, O123 2.29", "O123": "Nb129 1.90, Zn102 2.04, Zn99 2.08, Zn115 2.29", "Nb129": "F133 1.84, F134 1.98, F130 2.02, F131 2.02, O123 1.90, O126 2.05", "F132": "Zn115 1.82"}, "bader_charges_e": {"Zn115": 1.35, "O123": -1.18, "Nb129": 2.98, "F132": -0.75, "sum over the atoms from the gas": -0.49}, "gap_eV": {"r²SCAN+rVV10": 1.31, "HSE06-D3(BJ)": 2.6}, "dipole_e_Å": -0.67, "other_bonds_since_the_reactants": "Zn113–F134, Zn114–F131, Zn118–F130 and O126–Nb129 formed"}, {"state": "the path's end", "is": "a minimum", "energy_eV": -2.69, "lengths_Å": {"F132–Zn115": 1.91, "Nb129–O123": 1.91, "Nb129–F132": 4.01, "O123–Zn115": 2.18}, "bonded_neighbours_Å": {"Zn115": "F132 1.91, O110 1.94, O107 1.96, O123 2.18", "O123": "Nb129 1.91, Zn102 2.09, Zn99 2.17, Zn115 2.18", "Nb129": "F133 1.85, F134 1.98, F131 2.00, F130 2.02, O123 1.91, O126 2.01", "F132": "Zn115 1.91, Zn116 2.08"}, "bader_charges_e": {"Zn115": 1.37, "O123": -1.19, "Nb129": 2.96, "F132": -0.75, "sum over the atoms from the gas": -0.52}, "gap_eV": {"r²SCAN+rVV10": 1.3, "HSE06-D3(BJ)": 2.58}, "dipole_e_Å": -0.49, "other_bonds_since_the_reactants": "Zn113–F134, Zn114–F131, Zn116–F132, Zn118–F130 and O126–Nb129 formed"}]}, "structures": {"about": "Positions in Å of the reacting groups and the atoms that hold them, with the vacuum along +z. The minima and saddles are r²SCAN+rVV10's. The slab is periodic in its plane, so two bonded atoms may be printed a cell apart.", "the path's start": "Zn99 -1.04 8.20 14.52; Zn102 -2.52 5.37 13.87; O107 -3.77 9.90 14.42; O110 -5.47 7.18 14.37; Zn113 -1.29 2.74 15.31; Zn114 0.38 5.42 15.31; Zn115 -4.07 8.20 15.21; Zn116 -2.25 10.90 15.01; Zn118 -5.76 5.48 15.23; O123 -2.49 6.91 15.14; O126 -3.89 4.66 15.12; Nb129 -3.00 5.65 16.64; F130 -5.01 5.41 17.09; F131 -0.98 5.84 16.78; F132 -3.78 7.52 17.07; F133 -2.88 5.60 18.49; F134 -2.30 3.74 16.78", "the saddle": "Zn99 -1.08 8.19 14.55; Zn102 -2.60 5.35 13.90; O107 -3.78 9.93 14.35; O110 -5.42 7.25 14.35; Zn113 -1.27 2.71 15.25; Zn114 0.43 5.40 15.27; Zn115 -4.25 8.35 15.41; Zn116 -2.29 10.85 15.09; Zn118 -5.66 5.52 15.15; O123 -2.51 6.86 15.26; O126 -3.89 4.56 15.24; Nb129 -2.83 5.60 16.65; F130 -4.76 6.11 16.92; F131 -0.83 5.82 16.81; F132 -3.48 8.56 17.04; F133 -2.83 5.85 18.47; F134 -2.18 3.74 16.85", "the path's end": "Zn99 -1.03 8.23 14.51; Zn102 -2.61 5.43 13.93; O107 -3.80 9.94 14.20; O110 -5.39 7.27 14.38; Zn113 -1.27 2.70 15.23; Zn114 0.46 5.38 15.24; Zn115 -4.15 8.39 15.35; Zn116 -2.41 10.74 15.34; Zn118 -5.67 5.55 15.16; O123 -2.53 6.93 15.39; O126 -3.90 4.58 15.28; Nb129 -2.80 5.53 16.66; F130 -4.66 6.29 16.91; F131 -0.82 5.75 16.81; F132 -3.37 9.50 16.70; F133 -2.84 5.78 18.49; F134 -2.18 3.66 16.86"}, "run_times": ["search for a molecule's low forms with the learned potential OrbMol-v2 (6 atoms): 16 s on 8 vCPUs (AMD EPYC).", "search for the step's paths with the learned potential PET-MAD and D3(BJ) (134 atoms): 4,936 s on 16 vCPUs (AMD EPYC).", "r²SCAN+rVV10 relaxation, with the learned potential PET-MAD choosing the steps, 7 runs (128 to 134 atoms): 31 to 141 s each on 16 vCPUs (AMD EPYC, Intel Xeon).", "r²SCAN+rVV10 single point, with a search for lower electronic states, 10 runs (128 to 134 atoms): 55 to 298 s each on 16 vCPUs (AMD EPYC, AMD EPYC 9755, Intel Xeon).", "r²SCAN+rVV10 relaxation of a molecule in the DFT code, with the learned potential PET-MAD choosing the steps (6 atoms): 18 s on 8 vCPUs (AMD EPYC).", "r²SCAN+rVV10 single point of a molecule in the DFT code, with a search for lower electronic states (6 atoms): 21 s on 8 vCPUs (AMD EPYC).", "r²SCAN+rVV10 search for saddles and their ends in the DFT code, with the learned potential PET-MAD choosing the steps (134 atoms): 2,703 s on 16 vCPUs (Intel Xeon).", "search for the lowest product with the learned potential PET-MAD and D3(BJ) (134 atoms): 546 s on 16 vCPUs (AMD EPYC).", "rev-vdW-DF2 single point of a molecule in the DFT code, with a search for lower electronic states (6 atoms): 17 s on 8 vCPUs (AMD EPYC).", "RPBE single point of a molecule in the DFT code, with a search for lower electronic states (6 atoms): 10 s on 8 vCPUs (AMD EPYC).", "HSE06-D3(BJ) single point of a molecule in the DFT code, with a search for lower electronic states (6 atoms): 21 s on 8 vCPUs (AMD EPYC).", "ωB97M-V single point of a molecule in the DFT code, with a search for lower electronic states (6 atoms): 43 s on 8 vCPUs (AMD EPYC).", "rev-vdW-DF2 single point, with a search for lower electronic states (128 atoms): 50 s on 16 vCPUs (AMD EPYC).", "RPBE single point, with a search for lower electronic states (128 atoms): 48 s on 16 vCPUs (AMD EPYC).", "HSE06-D3(BJ) single point, with a search for lower electronic states (128 atoms): 281 s on 16 vCPUs (AMD EPYC).", "ωB97M-V single point, with a search for lower electronic states (128 atoms): 1,165 s on 16 vCPUs (AMD EPYC).", "rev-vdW-DF2 single points on 3 structures in the DFT code, with a search for lower electronic states (134 atoms): 129 s on 16 vCPUs (AMD EPYC).", "RPBE single points on 3 structures in the DFT code, with a search for lower electronic states (134 atoms): 217 s on 16 vCPUs (Intel Xeon).", "HSE06-D3(BJ) single points on 3 structures in the DFT code, with a search for lower electronic states (134 atoms): 1,223 s on 16 vCPUs (Intel Xeon).", "ωB97M-V single points on 3 structures in the DFT code, with a search for lower electronic states (134 atoms): 3,497 s on 16 vCPUs (Intel Xeon).", "r²SCAN+rVV10 force constants by finite differences in the DFT code, 4 runs (128 to 134 atoms): 391 to 1,614 s each on 16 vCPUs (AMD EPYC, Intel Xeon).", "r²SCAN+rVV10 force constants by finite differences in the DFT code (6 atoms): 108 s on 8 vCPUs (AMD EPYC)."]}